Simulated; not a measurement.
{"series": "Films of Ta-terminated WC-type TaN(0001) between two crystals of Ru(0001)", "what_changes": "the film's thickness", "about": "These values are gathered from the members' own records, and the series may have further members that aren't given here. A pair of members is compared in the methods that have both. The methods disagree on it if two put it in opposite orders, each by more than any stated margin, and it's otherwise too close to tell if one is within that margin. Signs are counted likewise. A percentage is null where the mean size is within the margin. Agreement between methods doesn't show that they're right.", "quantities": [{"quantity": "the specific resistance at 300 K, in fΩ m²", "methods_and_checks": ["Landauer transmission at zero bias between perfect leads, by plane-wave DFT, with every method on one structure. The value is 1/G − (1/G₁ + 1/G₂)/2, where G₁ and G₂ are the ballistic conductances of the two leads alone. This method missed its lab check. On sharp joins of 27 pairs of elemental metals, the main method differed from the resistances measured in cold, mostly sputtered multilayers by a factor of 1.8 on average, with 16 too high, and several off by over threefold. A magnet counted by a quarter of the sum of its two spins' resistances. Without the 4 pairs that mix most in those samples the mean factor was 1.6. Where two pairs' measurements differ by over 75%, it ordered them rightly 83% of the time. Through a layer of h-BN it was many orders of magnitude under the one measurement, whose transferred sheet may not have been in clean contact. We found no usable measurement for a conducting liner, a residue or a compound's join."], "members": [{"member": "3 atomic planes of Ta-terminated WC-type TaN(0001)", "note": "16:13:16 cells of Ru:TaN:Ru, with their closest rows of metal atoms 14° apart and strains of up to 1.4%. The TaN is partly rebuilt, with its atoms 0.8 Å from its crystal's sites on average, and up to 1.2 Å.", "r²SCAN": 1.14, "PBEsol": 1.1, "LAK": 1.17}, {"member": "7 atomic planes of Ta-terminated WC-type TaN(0001)", "note": "16:13:16 cells of Ru:TaN:Ru, with their closest rows of metal atoms 14° apart and strains of up to 1.4%.", "r²SCAN": 40.1, "PBEsol": 35.2, "LAK": 39.7}, {"member": "11 atomic planes of Ta-terminated WC-type TaN(0001)", "note": "16:13:16 cells of Ru:TaN:Ru, with their closest rows of metal atoms 14° apart and strains of up to 1.4%. In r²SCAN, PBEsol and LAK: under 1% of the channels pass, so this is tunnelling, for which the method gives only trends and orders of magnitude.", "r²SCAN": 72.2, "PBEsol": 76.3, "LAK": 65.7}], "agreement": {"margin": 0.02, "all methods": {"on_each_member's_sign": {"agree": 3, "disagree": 0}, "on_each_pair's_order": {"agree": 3, "disagree": 0}}, "PBEsol against r²SCAN": {"on_each_member's_sign": {"agree": 3, "disagree": 0}, "on_each_pair's_order": {"agree": 3, "disagree": 0}, "mean_difference": -0.28, "mean_absolute_difference_as_percent_of_the_mean_size": 8.0, "mean_absolute_difference_in_changes_between_members_as_percent_of_their_mean_size": 12.7}, "LAK against r²SCAN": {"on_each_member's_sign": {"agree": 3, "disagree": 0}, "on_each_pair's_order": {"agree": 3, "disagree": 0}, "mean_difference": -2.29, "mean_absolute_difference_as_percent_of_the_mean_size": 6.1, "mean_absolute_difference_in_changes_between_members_as_percent_of_their_mean_size": 9.2}}}, {"quantity": "the work of adhesion (the least, where several interfaces were parted), in J/m²", "methods_and_checks": ["Plane-wave DFT, at 0 K, with the other methods as single points. Works of adhesion missed our lab check, on 12 similar pairs, nearly all with Cu. Clean cells at 0 K differed from the measurements, most of which were made hot, by 99% of their size on average (10 too high)."], "members": [{"member": "3 atomic planes of Ta-terminated WC-type TaN(0001)", "note": "16:13:16 cells of Ru:TaN:Ru, with their closest rows of metal atoms 14° apart and strains of up to 1.4%. The TaN is partly rebuilt, with its atoms 0.8 Å from its crystal's sites on average, and up to 1.2 Å.", "r²SCAN": 5.76, "PBEsol": 5.97, "RPBE": 4.99}, {"member": "7 atomic planes of Ta-terminated WC-type TaN(0001)", "note": "16:13:16 cells of Ru:TaN:Ru, with their closest rows of metal atoms 14° apart and strains of up to 1.4%.", "r²SCAN": 5.56, "PBEsol": 5.75, "RPBE": 4.82}, {"member": "11 atomic planes of Ta-terminated WC-type TaN(0001)", "note": "16:13:16 cells of Ru:TaN:Ru, with their closest rows of metal atoms 14° apart and strains of up to 1.4%.", "r²SCAN": 5.56, "PBEsol": 5.76, "RPBE": 4.82}], "agreement": {"margin": 0.05, "all methods": {"on_each_member's_sign": {"agree": 3, "disagree": 0}, "on_each_pair's_order": {"agree": 2, "disagree": 0, "too_close_to_tell": 1}}, "PBEsol against r²SCAN": {"on_each_member's_sign": {"agree": 3, "disagree": 0}, "on_each_pair's_order": {"agree": 2, "disagree": 0, "too_close_to_tell": 1}, "mean_difference": 0.2, "mean_absolute_difference_as_percent_of_the_mean_size": 3.6, "mean_absolute_difference_in_changes_between_members_as_percent_of_their_mean_size": 10.0}, "RPBE against r²SCAN": {"on_each_member's_sign": {"agree": 3, "disagree": 0}, "on_each_pair's_order": {"agree": 2, "disagree": 0, "too_close_to_tell": 1}, "mean_difference": -0.75, "mean_absolute_difference_as_percent_of_the_mean_size": 13.3, "mean_absolute_difference_in_changes_between_members_as_percent_of_their_mean_size": 15.0}}}]}